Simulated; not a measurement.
{"formula": "PtB", "space_group": "P-3m1", "property": "surface energy and work function", "of": {"face": "(0 0 0 1)", "termination": "Pt, with B at 1.16 Å beneath it as cut"}, "method": {"name": "r²SCAN on a slab", "program": "dft", "known_error": "In our r²SCAN tests, work functions were 0.2 eV too low on average and up to 0.7 (37 faces of 16 crystals), and five elements' mean surface energies within 21% of measurement; compounds' are untested."}, "notes": ["The surface stress is rough: in our test on one face of a metal, it went from 0.8 to 1.9 N/m with the mesh and the thickness.", "The cut breaks 36.3 Pt–Pt (2.93 Å) bonds per nm², for the two new faces together.", "The slab is bare and stoichiometric. A learned potential (PET-OMat) chose its cut and starting positions, from which r²SCAN relaxed it. A reconstruction may have been missed, and no other thickness was tried.", "The values leave out spin–orbit coupling."], "values": {"surface_energy_J_per_m2": 2.31, "work_function_eV": 4.69, "tensile_surface_stress_averaged_over_directions_N_per_m": -4.3, "outer_atoms_move_out_from_slab_middle_A": {"Pt": -0.07}}, "structure": {"cell": {"a": 3.089, "c": 5.619}, "sites": [["Pt", "2d", "1/3", "2/3", 0.2072], ["B", "2d", "1/3", "2/3", 0.5874]], "relaxed_in": "r²SCAN", "starting_structure": "a calculated one from the Open Quantum Materials Database", "slab": {"atoms": 12, "thickness_A": 16.9, "surface_cell": {"a": 3.09, "b": 3.09, "gamma": 120.0}}}, "ground_state": {"method": "r²SCAN", "program": "dft", "energy_above_hull_meV_per_atom": 9, "magnetic_order": "none"}, "run_times": {"this_property": ["The learned potential PET-OMat, first guess at the structure, which DFT may not use (4 atoms): 9 s on 4 vCPUs (AMD EPYC).", "The learned potential PET-OMat, screening and relaxations of candidate slabs, 3 runs (at most 112 atoms): from 29 s (1 face) to 1.9 min (12 faces) on 16 vCPUs (Intel Xeon), summing to 2.9 min.", "r²SCAN relaxation in a fixed cell, 3 runs (cell with vacuum): from 5 s (12 atoms, 144 k-points, 5 steps) to 59 s (28 atoms, 72 k-points, 6 steps) on 16 vCPUs, summing to 76 s.", "r²SCAN single point, 2 runs (cell with vacuum): 13 s (24 atoms, 180 k-points) and 57 s (28 atoms, 162 k-points) on 16 vCPUs.", "r²SCAN single point, 4 runs: from 15 s (4 atoms, 3,888 k-points) to 53 s (4 atoms, 4,500 k-points) on 4 vCPUs (Intel Xeon), summing to 2.3 min.", "Together these used 95 vCPU-minutes.", "These runs were for 3 cuts of its faces together."]}}